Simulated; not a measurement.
{"fragment": "Al(CH3)3", "formula": "AlC3H9", "covered_by": "(EtCp)*, 4 in the cell, or 2.5 a nm²", "abbreviations": {"EtCp": "ethylcyclopentadienyl, C7H9"}, "face": "RuAl(100)", "about": "Part of a network of reactions for the thermal atomic layer deposition of RuAl on itself. The slab was cut from the crystal at rev-vdW-DF2's lattice (a = 2.993 Å), and is 8.8 Å thick, with its lowest 57% of atoms held and Al outermost. In rev-vdW-DF2 it had the lowest surface energy of 8 endings of 5 low-index faces that aren't polar, each in its smallest cell, at chemical potentials midway between those of the film's equilibria with its two neighbouring solids. In rev-vdW-DF2's tests of this slab with Cl, CO and an adatom, a finer k-mesh than the energies' moved an energy of adsorption by up to 0.02 eV (0.9%), a wider cell (where the site was the same) by 0.02 eV (0.9%), and more held layers by 0.02 eV (1.2%), where the percentages are of those energies' mean size.", "method": "Plane-wave PAW DFT in our DFT code. rev-vdW-DF2 made the structures and vibrations, from starts that learned potentials proposed, and r²SCAN+rVV10, optB88-vdW and RPBE are single points on those structures. optB88-vdW is close kin to rev-vdW-DF2, so their agreement shows little. RPBE has no dispersion, so it binds large fragments too weakly, to the slab and to each other. A star marks what is adsorbed. Energies are electronic, with no zero-point energy unless they say so. PET-MAD ran with D3 dispersion. The slab is Al72Ru54, with its lowest 72 atoms held, in a cell of 1.61 nm² by 30 Å, with a dipole correction. Its k-mesh is 2×2 shifted for structures and 3×3 for energies, which are extrapolated from a Gaussian smearing of 0.2 eV. Each energy had a search for lower electronic states. rev-vdW-DF2's also tested for a magnet, and the other methods have spin only where it found one. In a bond or a structure the slab's atoms are marked (s) and the layer's (l), and z is from the slab's highest atom under the layer alone. Atoms count as bonded within 1.22 times the sum of their covalent radii plus 0.1 Å, and hollows of different stacking aren't told apart. Wavenumbers are with the slab held still, so by the reduced mass the stretch of a bond to one of its atoms is too low, by up to about half where that atom is much the lighter. The layer is held still too, so the stretch of a heavy atom's bond to one of its light atoms can be several times too low. The layer's copies are spectators, and whatever the equation names is added to them. Every structure has that same count, which stay whole on the slab but are arranged anew, and its energy is taken against the layer alone, as its own search arranged it, which needn't be the lowest way. What is added can squeeze the spectators into the rest of a small cell, which can cost more than on a wide face at this coverage. Only a metal atom that is added, bare or in a complex, may bond to spectators, and not if one of its ligands is their like. Any other bond to one counts as another species, and so as another step. Whether such a layer would form, or last at a process's temperature, isn't tested here.", "the_layer_alone_in_rev-vdW-DF2": {"copies_by_their_bonds": {"C to 1 Al": 4}}, "known_errors": ["Against 9 binding energies of H, O and small molecules on Ru, Rh and Ir, derived from measurements, the mean absolute error was 0.33 eV (29% of the mean size) in rev-vdW-DF2, 0.49 (43%) in r²SCAN+rVV10, 0.33 (29%) in optB88-vdW and 0.29 (25%) in RPBE. In rev-vdW-DF2, all of them were too strong. RPBE's error is mostly that of NH₃ and two alkanes, which it binds too weakly or not at all. In rev-vdW-DF2, 7 differences between them of over 0.2 eV (0.61 on average) were 25% off, and 100% had the right sign. So rev-vdW-DF2 missed our pass mark (0.2 eV and 25%, with differences under 50% off and 85% right in sign). Trends between faces are barely tested. No measured case had a halogen, a precursor or a large ligand, or was on Mo or a compound.", "In all 26 whole reactions that were checked against tabulated enthalpies (of metal halides, carbonyls and RuO₄), all four methods put the way from the gaseous precursor to the film too far uphill, by a mean 1.6 to 1.9 eV a molecule (47% to 57% of the mean size). Their spread doesn't show this error, and how it's shared among the steps is unknown.", "That check is of clean faces. Among spectators only two values were checked, water's binding among O on Ru and CO's barrier to burning among O on Rh (with 0.44 of a layer, against the measured 0.5), and the mean absolute error was 0.18 eV (20% of the mean size) in rev-vdW-DF2, 0.33 (37%) in r²SCAN+rVV10, 0.18 (21%) in optB88-vdW and 0.27 (30%) in RPBE. These are too few for a pass.", "A lower arrangement may exist. A fragment that is no step's reactant has seldom had such a start.", "Of 161 random states and tops on covered faces, a search twice as long from another seed found one lower by over 0.1 eV for 29 (18%), by 1.12 eV at most, and only a higher one for 25. It found one for 1 of the 2 that had none.", "In 14 random cases with no spin in the narrower cells, VASP's r²SCAN+rVV10 gave the saddles' heights over their two ends within 0.008 eV of this program's on average (1.0% of their mean size), and 0.04 eV at worst."], "search": "The learned potential PET-MAD relaxed 56 starts, and then 32 changes to the lowest. The starts brought the free molecule down onto the layer or into a hole in it, or took its poses from the clean face, so a lower form may lie behind a barrier. Some were set aside, as two spectators came within bonding distance (1 start). Another learned potential relaxed the lowest again. DFT relaxed 5 of the proposed structures.", "reaction": "Al(CH3)3(g) → Al(CH3)3*", "its_energy_eV": {"covered": {"rev-vdW-DF2": -0.69, "r²SCAN+rVV10": -0.79, "optB88-vdW": -0.87, "RPBE": 0.31, "range": "1.18 eV, 177% of their mean size (0.18 eV without RPBE)", "signs": "differ, but only by RPBE's"}, "clean": {"rev-vdW-DF2": -1.49, "r²SCAN+rVV10": -1.71, "optB88-vdW": -1.47, "RPBE": -0.55}}, "rise_from_the_clean_face_eV": {"rev-vdW-DF2": 0.8, "r²SCAN+rVV10": 0.92, "optB88-vdW": 0.6, "RPBE": 0.86, "range": "0.32 eV, 40% of their mean size (0.32 eV without RPBE)", "signs": "agree"}, "in_rev-vdW-DF2": {"bonded": "it lies clear of the slab", "bonded_on_the_clean_face": "Al to 4 Al and 1 Ru; C to 1 Al (×2)", "bonds_to_the_slab_Å": "none, and the nearest contact is 4.91 Å", "own_bonds_Å": {"Al1–C2": 1.98, "Al1–C6": 1.99, "Al1–C10": 1.99}, "bader_charge_e": -0.02, "bader_charges_e": {"Al1": 2.25, "C2": -0.7, "C6": -0.68, "C10": -0.69}, "work_function_eV": {"the_layer_alone": 3.54, "with_it": 3.97}, "wavenumbers_cm-1": "53 61 84 86 105 115 121 142 145 179 190 200 503 549 560 571 612 636 683 715 722 1171 1175 1180 1398 1400 1402 1406 1409 1414 2912 2913 2921 2966 2976 2982 3003 3008 3014", "to_the_nearest_spectators_Å": ["H11–H(l) 2.31", "H8–H(l) 2.51", "Al1–C(l) 2.56"], "structure_Å": "Al1 0.00 0.00 5.14; C2 0.59 1.75 5.86; H3 0.18 1.86 6.88; H4 1.67 1.89 5.93; H5 0.18 2.58 5.27; C6 1.01 -1.69 5.41; H7 2.10 -1.64 5.26; H8 0.61 -2.49 4.77; H9 0.86 -2.04 6.45; C10 -1.97 -0.27 5.18; H11 -2.56 0.40 4.53; H12 -2.26 -1.31 4.96; H13 -2.30 -0.06 6.21; H(l) -3.79 1.28 2.79; H(l) 1.01 -4.96 4.65; C(l) 0.57 0.12 2.65"}, "notes": ["Some of the clean face's values are from a cell of another width.", "Al(CH3)3* is bound differently on the clean face (Al to 4 Al and 1 Ru; C to 1 Al (×2)), so the two faces' values are of unlike states."], "run_times": ["a search for a fragment's layers with the learned potential PET-MAD (302 atoms): 15,722 s on 16 vCPUs (Intel Xeon).", "anneals by molecular dynamics, and relaxations with a learned potential, and not DFT (190 atoms): 72 s on one shared H100.", "relaxations with a learned potential, and not DFT, 2 runs (190 to 203 atoms): 4 to 5 s each on one shared H100.", "rev-vdW-DF2 relaxation of a slab in our DFT code, 10 runs (190 to 203 atoms): 426 to 2,503 s each on 16 vCPUs (AMD EPYC, Intel Xeon).", "rev-vdW-DF2 single point on a slab in our DFT code, with a search for lower electronic states, 3 runs (190 atoms): 64 to 1,295 s each on 16 vCPUs (AMD EPYC, Intel Xeon).", "a search for a fragment's poses with the learned potential PET-MAD (139 atoms): 931 s on 16 vCPUs (AMD EPYC).", "a search for a fragment's poses among spectators with the learned potential PET-MAD (203 atoms): 4,322 s on 16 vCPUs (AMD EPYC).", "r²SCAN+rVV10 single point on a slab in our DFT code, with a search for lower electronic states, 2 runs (190 atoms): 278 to 432 s each on 16 vCPUs (AMD EPYC).", "optB88-vdW single point on a slab in our DFT code, with a search for lower electronic states, 2 runs (190 atoms): 149 to 240 s each on 16 vCPUs (AMD EPYC, Intel Xeon).", "RPBE single point on a slab in our DFT code, with a search for lower electronic states, 2 runs (190 atoms): 164 to 179 s each on 16 vCPUs (AMD EPYC, Intel Xeon).", "rev-vdW-DF2 single point on a slab in our DFT code, with a search for lower electronic states, 3 runs (190 to 203 atoms): 210 to 288 s each on 32 vCPUs (AMD EPYC, Intel Xeon).", "rev-vdW-DF2 force constants of an adsorbate by finite differences in our DFT code, 3 runs (203 atoms): 1,115 to 3,423 s each on 16 vCPUs (AMD EPYC, Intel Xeon).", "r²SCAN+rVV10 single point on a slab in our DFT code, with a search for lower electronic states, 2 runs (203 atoms): 151 to 265 s each on 32 vCPUs (AMD EPYC).", "optB88-vdW single point on a slab in our DFT code, with a search for lower electronic states, 2 runs (203 atoms): 54 to 95 s each on 32 vCPUs (AMD EPYC).", "RPBE single point on a slab in our DFT code, with a search for lower electronic states, 2 runs (203 atoms): 47 to 63 s each on 32 vCPUs (AMD EPYC, Intel Xeon).", "rev-vdW-DF2 relaxation with a molecule's height held in our DFT code, with the learned potential PET-MAD choosing the steps (203 atoms): 557 s on 16 vCPUs (Intel Xeon).", "a run of our DFT code that needed more memory (190 atoms): 268 s on 16 vCPUs (AMD EPYC)."]}